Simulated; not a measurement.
{"material": "amorphous SiO₂/largely crystalline HfO₂ with an oxide layer of 50% Nb and 50% Ti", "family": "dipole layers between amorphous silica and largely crystalline hafnia", "design": {"dopant": "Nb", "codopant": "Ti", "share": 50}, "added_cations_1e14_per_cm2": {"Nb": 3.63, "Ti": 3.63}, "method": "Learned potentials made this structure. NEP89 quenched the two films, and PET-MAD relaxed them, and then, with every mass set to 25 u, melted the middle of the stack at 5000 K, held it at 3200 K for 4.5 ps, cooled it to 1400 K in 9 ps and then to 100 K, and relaxed it. r²SCAN at 500 eV (PAW, Γ point, dipole correction) then relaxed it for up to 12 steps, towards 0.12 eV/Å. Atoms tagged 0 stayed where the potentials put them, and those tagged 2 moved as one body. The undoped stacks' and crystalline oxides' values were calculated beforehand in the DFT code, with the same PAW files. A threshold shift is the vacuum step of a blank, which is the same stack with a layer of HfO₂, less this stack's.", "check_against_measurements": "This method missed its check: for six elements, differences between mean shifts were 0.32 V off, where 0.25 was allowed and predicting no change gives 0.44. That supports a large change's direction, and not its size. The other quantities are unchecked. No measured shift was compared for Nb. Measured with Ti alone, in other stacks: about +0.25 V for 1 nm of its oxide (Maeng et al., Applied Physics Letters 96, 082905, 2010).", "limits": "There is no silicon channel, gate metal or fixed charge, and the layer was put at the interface by hand. The potentials have no explicit long-range electrostatics. PET-MAD's energies favour large dipoles more than r²SCAN's do, so it probably exaggerates differences between layers. The slab's free faces can set its gap. The melt's height is fixed by an assumed volume for each oxide, which the added thickness mostly repeats.", "note": "This is one small glass. Its step scatters from glass to glass by 0.6 to 1.2 V, depending on the layer, so only the mean of many is a prediction. A state's shares are as the DFT code divides it among the atoms, and another division would give other shares.", "zero_of_the_shifts": "The blank only adds HfO₂ to HfO₂, which should shift nothing, yet its vacuum step lies 0.26 ± 0.05 V from that of the stack with no layer, for an unknown cause. So the zero of these shifts is unsure by about that much, and those from the blank were mostly more negative than the measured ones. This layer's mean shift is negative from the blank and positive from the stack with no layer, so the calculation doesn't show which way it moves a threshold.", "threshold_shift_of_all_cells_V": {"mean": -0.101, "standard_error": 0.06, "cells": 127, "mean_from_the_stack_with_no_layer": 0.162}, "r2SCAN": {"vacuum_step_hafnia_less_silica_eV": -1.826, "slab_gap_eV": 2.973, "highest_filled_state_shares": {"O": 0.94, "Si": 0.0, "Hf": 0.05, "Ti": 0.0, "Nb": 0.01}, "lowest_empty_state_shares": {"O": 0.23, "Si": 0.0, "Hf": 0.02, "Ti": 0.52, "Nb": 0.23}, "threshold_shift_V": -0.173, "largest_force_left_eV_per_angstrom": 0.103, "dopants": {"Nb": {"effective_coordination_number": 4.97, "oxygen_bond_angstrom": 1.947, "share_of_its_oxygens_on_Si": 0.06, "share_of_its_oxygens_on_Hf": 0.65}, "Ti": {"effective_coordination_number": 4.17, "oxygen_bond_angstrom": 1.849, "share_of_its_oxygens_on_Si": 0.33, "share_of_its_oxygens_on_Hf": 0.4}}, "Si_O_Si_bridges": 45, "oxygens_on_one_Si": 6, "O_O_bonds": 0}, "HSE06_on_that_structure": {"vacuum_step_hafnia_less_silica_eV": -1.958, "slab_gap_eV": 4.089}, "structure_from_the_learned_potentials": {"cell_angstrom": [10.5, 10.5, 29.0], "elements": "O O O O Si O O Si O O O Si O O Si O O Si O O O O O O O O O O Si O Si O Si O O Si O Si O O O O Si O Si O O Si O O Si Si Si O O Si O O O O O Si Si O Si Si O Si Si Si O O O O O O O O O O O Hf Hf O Hf Hf O O O O O O O O O O O O O Hf O Hf O Hf O O O Hf O O O O Hf O O O O O Hf O Hf O Hf Hf Hf Hf Hf Hf Hf Hf O O O Hf Hf O O Hf O O O Hf O Hf Ti O O Nb Nb O Ti O Ti O O O O O O O O Nb Nb O O Ti O O O O", "tags": "10111101010011110011001101001001100010001001010101010111000000010100100111211111222121211122212122222212121112221111221211211111212212222222111211111111111111111111111111", "positions_angstrom": [[1.073, 2.077, 9.568], [8.316, 8.392, 5.284], [4.689, 3.851, 11.514], [1.323, 10.403, 12.416], [1.416, 3.016, 12.817], [8.721, 5.604, 12.871], [6.318, 6.711, 5.105], [4.192, 2.298, 11.498], [1.421, 1.264, 5.359], [6.613, 0.67, 10.047], [6.534, 1.057, 5.784], [5.37, 5.598, 5.797], [4.682, 9.327, 10.195], [4.465, 5.055, 9.31], [8.863, 8.661, 12.229], [0.17, 3.104, 11.776], [9.181, 1.003, 5.425], [1.27, 0.757, 8.656], [8.118, 10.111, 12.11], [9.242, 1.178, 10.437], [0.269, 9.429, 5.56], [5.67, 9.144, 5.592], [7.778, 7.602, 11.659], [3.342, 7.433, 8.972], [2.613, 5.385, 7.4], [6.725, 5.286, 10.974], [7.86, 4.992, 7.961], [8.038, 2.604, 7.142], [5.112, 5.243, 10.79], [3.978, 0.631, 5.56], [2.709, 4.539, 6.016], [9.104, 5.974, 10.102], [3.792, 7.976, 10.448], [3.137, 3.019, 6.313], [5.168, 0.045, 7.857], [8.206, 8.943, 8.184], [1.256, 9.999, 9.678], [0.126, 0.5, 5.942], [1.202, 4.577, 5.423], [2.591, 0.856, 7.729], [2.677, 2.348, 12.053], [9.595, 8.329, 7.605], [6.825, 8.054, 5.866], [4.558, 6.744, 11.222], [2.78, 1.459, 6.228], [4.222, 1.489, 10.059], [8.992, 4.563, 5.622], [8.095, 6.04, 11.406], [10.44, 6.802, 5.631], [5.149, 1.4, 12.49], [10.389, 5.257, 6.104], [1.196, 9.356, 11.192], [3.793, 6.082, 8.24], [10.282, 8.594, 11.429], [9.377, 3.529, 9.525], [8.032, 0.128, 10.562], [3.939, 5.173, 5.128], [8.042, 10.459, 7.618], [7.034, 8.044, 7.495], [0.086, 0.824, 7.555], [4.993, 6.322, 7.197], [9.786, 8.22, 5.99], [7.77, 4.099, 6.612], [8.274, 9.226, 9.742], [9.235, 4.966, 8.831], [5.133, 0.243, 9.496], [6.305, 4.276, 5.953], [5.329, 0.082, 6.234], [10.218, 2.473, 10.361], [7.97, 1.132, 6.507], [10.423, 5.112, 7.739], [2.448, 8.326, 11.263], [5.511, 7.321, 16.193], [10.291, 3.528, 20.102], [5.725, 7.054, 23.841], [9.704, 7.034, 20.235], [4.668, 3.584, 20.145], [7.218, 3.481, 20.11], [4.636, 10.446, 20.276], [4.797, 5.561, 18.217], [8.487, 1.803, 22.078], [1.767, 8.8, 23.467], [4.354, 0.051, 22.368], [1.66, 7.349, 19.677], [9.601, 3.553, 22.368], [6.248, 5.18, 19.735], [5.766, 5.297, 21.885], [2.225, 2.094, 18.699], [10.051, 1.308, 17.831], [2.361, 4.95, 19.03], [8.167, 7.049, 23.893], [2.915, 0.05, 23.892], [3.238, 5.301, 22.079], [8.91, 2.734, 15.623], [0.474, 7.052, 23.839], [7.442, 1.852, 17.892], [5.725, 3.55, 23.843], [0.517, 8.799, 21.882], [2.915, 3.55, 23.895], [1.767, 5.3, 23.467], [8.166, 0.05, 23.891], [7.019, 8.799, 23.468], [6.999, 8.706, 17.902], [1.767, 1.798, 23.467], [4.57, 7.076, 20.296], [0.515, 5.301, 21.881], [9.721, 0.14, 20.221], [0.313, 8.826, 19.819], [7.114, 7.073, 19.848], [3.238, 1.802, 22.079], [8.489, 8.8, 22.078], [8.487, 5.301, 22.077], [2.046, 5.227, 15.289], [0.582, 0.201, 15.552], [4.715, 1.64, 18.358], [10.165, 5.838, 17.998], [8.166, 3.552, 23.895], [5.765, 1.792, 21.885], [3.29, 6.849, 18.687], [0.515, 1.792, 21.883], [3.687, 3.493, 18.329], [7.149, 10.494, 19.59], [7.018, 1.799, 23.469], [5.843, 8.71, 19.751], [3.728, 8.586, 15.911], [0.517, 5.41, 19.682], [3.361, 0.187, 18.618], [0.499, 1.687, 19.676], [4.352, 3.552, 22.371], [6.18, 1.867, 19.774], [2.915, 7.05, 23.893], [5.766, 8.798, 21.885], [4.28, 8.702, 18.346], [9.604, 0.051, 22.366], [7.018, 5.3, 23.469], [3.238, 8.8, 22.078], [0.475, 3.552, 23.837], [4.353, 7.052, 22.368], [5.725, 0.052, 23.841], [0.474, 0.051, 23.839], [5.532, 9.565, 15.046], [8.505, 6.88, 18.232], [9.552, 8.911, 18.243], [9.604, 7.051, 22.366], [6.964, 8.631, 16.09], [7.454, 5.248, 18.07], [1.061, 3.557, 16.215], [0.11, 2.046, 15.89], [7.072, 3.004, 16.294], [9.144, 8.26, 13.778], [1.809, 0.035, 14.191], [5.558, 3.581, 17.221], [9.153, 6.559, 14.44], [2.982, 10.163, 16.775], [0.892, 2.025, 14.02], [8.044, 10.233, 16.275], [6.217, 1.873, 15.142], [2.574, 8.886, 14.365], [6.734, 4.709, 15.324], [0.24, 6.171, 15.009], [1.823, 4.397, 13.521], [5.123, 5.387, 16.106], [8.42, 0.045, 18.063], [4.002, 5.783, 14.683], [3.423, 4.269, 16.464], [5.121, 0.759, 14.19], [3.426, 0.987, 14.496], [2.738, 6.974, 16.71], [8.201, 7.236, 16.04], [1.685, 10.302, 19.651]]}, "structure_after_r2SCAN": {"cell_angstrom": [10.5, 10.5, 29.0], "elements": "O O O O Si O O Si O O O Si O O Si O O Si O O O O O O O O O O Si O Si O Si O O Si O Si O O O O Si O Si O O Si O O Si Si Si O O Si O O O O O Si Si O Si Si O Si Si Si O O O O O O O O O O O Hf Hf O Hf Hf O O O O O O O O O O O O O Hf O Hf O Hf O O O Hf O O O O Hf O O O O O Hf O Hf O Hf Hf Hf Hf Hf Hf Hf Hf O O O Hf Hf O O Hf O O O Hf O Hf Ti O O Nb Nb O Ti O Ti O O O O O O O O Nb Nb O O Ti O O O O", "tags": "10111101010011110011001101001001100010001001010101010111000000010100100111211111222121211122212122222212121112221111221211211111212212222222111211111111111111111111111111", "positions_angstrom": [[1.055, 2.075, 9.558], [8.316, 8.392, 5.284], [4.663, 3.845, 11.506], [1.27, 10.366, 12.372], [1.392, 2.929, 12.752], [8.745, 5.583, 12.812], [6.318, 6.711, 5.105], [4.173, 2.292, 11.44], [1.421, 1.264, 5.359], [6.588, 0.663, 10.045], [6.534, 1.057, 5.784], [5.37, 5.598, 5.797], [4.646, 9.346, 10.199], [4.454, 5.054, 9.311], [8.853, 8.65, 12.182], [0.107, 3.016, 11.772], [9.181, 1.003, 5.425], [1.27, 0.757, 8.656], [8.114, 10.104, 12.09], [9.216, 1.146, 10.372], [0.269, 9.429, 5.56], [5.67, 9.144, 5.592], [7.743, 7.59, 11.659], [3.347, 7.439, 8.958], [2.613, 5.385, 7.4], [6.712, 5.271, 10.97], [7.86, 4.992, 7.961], [8.038, 2.604, 7.142], [5.098, 5.24, 10.787], [3.978, 0.631, 5.56], [2.709, 4.539, 6.016], [9.09, 5.992, 10.081], [3.782, 7.976, 10.435], [3.137, 3.019, 6.313], [5.168, 0.045, 7.857], [8.206, 8.943, 8.184], [1.255, 9.987, 9.657], [0.126, 0.5, 5.942], [1.202, 4.577, 5.423], [2.591, 0.856, 7.729], [2.654, 2.293, 11.974], [9.595, 8.329, 7.605], [6.825, 8.054, 5.866], [4.562, 6.752, 11.21], [2.78, 1.459, 6.228], [4.21, 1.517, 9.989], [8.992, 4.563, 5.622], [8.08, 6.035, 11.378], [10.44, 6.802, 5.631], [5.133, 1.363, 12.395], [10.389, 5.257, 6.104], [1.173, 9.316, 11.151], [3.793, 6.082, 8.24], [10.258, 8.55, 11.366], [9.36, 3.535, 9.53], [8.004, 0.116, 10.543], [3.939, 5.173, 5.128], [8.042, 10.459, 7.618], [7.034, 8.044, 7.495], [0.086, 0.824, 7.555], [4.993, 6.322, 7.197], [9.786, 8.22, 5.99], [7.77, 4.099, 6.612], [8.231, 9.201, 9.744], [9.235, 4.966, 8.831], [5.114, 0.248, 9.481], [6.305, 4.276, 5.953], [5.329, 0.082, 6.234], [10.184, 2.443, 10.331], [7.97, 1.132, 6.507], [10.423, 5.112, 7.739], [2.424, 8.291, 11.238], [5.487, 7.173, 16.041], [10.216, 3.377, 19.926], [5.645, 6.906, 23.646], [9.62, 6.893, 20.037], [4.579, 3.438, 19.95], [7.12, 3.36, 19.91], [4.543, 10.293, 20.08], [4.705, 5.41, 18.03], [8.408, 1.654, 21.884], [1.688, 8.651, 23.273], [4.274, -0.097, 22.173], [1.569, 7.196, 19.474], [9.522, 3.404, 22.173], [6.146, 5.055, 19.544], [5.686, 5.149, 21.69], [2.134, 1.943, 18.497], [9.955, 1.177, 17.686], [2.277, 4.805, 18.825], [8.087, 6.9, 23.699], [2.835, -0.098, 23.697], [3.159, 5.153, 21.885], [8.859, 2.589, 15.466], [0.394, 6.904, 23.645], [7.384, 1.704, 17.746], [5.645, 3.402, 23.648], [0.437, 8.65, 21.688], [2.836, 3.402, 23.7], [1.687, 5.152, 23.272], [8.086, -0.098, 23.697], [6.94, 8.651, 23.274], [6.933, 8.576, 17.726], [1.688, 1.65, 23.273], [4.494, 6.921, 20.102], [0.436, 5.153, 21.686], [9.635, -0.014, 20.032], [0.242, 8.682, 19.63], [7.033, 6.943, 19.677], [3.158, 1.654, 21.884], [8.41, 8.652, 21.884], [8.407, 5.153, 21.883], [2.015, 5.139, 15.163], [0.516, 0.09, 15.46], [4.631, 1.488, 18.162], [10.055, 5.651, 17.823], [8.086, 3.404, 23.7], [5.686, 1.644, 21.691], [3.21, 6.709, 18.511], [0.435, 1.643, 21.689], [3.599, 3.344, 18.134], [7.066, 10.349, 19.421], [6.938, 1.65, 23.275], [5.764, 8.575, 19.555], [3.7, 8.439, 15.74], [0.438, 5.255, 19.487], [3.275, 0.045, 18.424], [0.422, 1.539, 19.491], [4.273, 3.403, 22.177], [6.096, 1.739, 19.575], [2.836, 6.902, 23.698], [5.686, 8.65, 21.69], [4.209, 8.552, 18.147], [9.524, -0.097, 22.171], [6.938, 5.152, 23.275], [3.158, 8.652, 21.883], [0.395, 3.404, 23.642], [4.274, 6.904, 22.174], [5.646, -0.097, 23.646], [0.394, -0.098, 23.645], [5.476, 9.409, 14.875], [8.427, 6.744, 18.07], [9.498, 8.77, 18.042], [9.524, 6.903, 22.171], [6.913, 8.497, 15.903], [7.341, 5.144, 17.868], [0.96, 3.502, 16.106], [0.062, 1.952, 15.775], [7.031, 2.869, 16.155], [9.152, 8.268, 13.732], [1.782, -0.082, 14.147], [5.516, 3.43, 17.081], [9.193, 6.551, 14.349], [2.922, 10.017, 16.577], [0.913, 1.944, 13.97], [7.969, 10.097, 16.112], [6.175, 1.707, 15.038], [2.531, 8.755, 14.214], [6.669, 4.538, 15.149], [0.281, 6.201, 14.92], [1.773, 4.337, 13.403], [5.084, 5.239, 15.939], [8.348, -0.109, 17.907], [3.98, 5.671, 14.518], [3.395, 4.106, 16.263], [5.081, 0.627, 14.053], [3.408, 0.901, 14.394], [2.695, 6.833, 16.533], [8.164, 7.103, 15.9], [1.6, 10.156, 19.458]]}, "run_times": ["melt and quench of 2 cells with the learned potential PET-MAD, 64 runs (170 atoms): 3,146 to 6,176 s each on 4 vCPUs (AMD EPYC, Intel Xeon).", "r²SCAN relaxation, 128 runs (170 atoms): 121 to 944 s each on 16 vCPUs (AMD EPYC, Intel Xeon).", "HSE06 single point, 4 runs (170 atoms): 525 to 1,645 s each on 16 vCPUs (AMD EPYC, Intel Xeon)."]}